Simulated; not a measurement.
{"reaction": "GaMe3(OH2) → GaMe3 + H2O", "what": "Loss of OH2 from aquatrimethylgallium as a neutral molecule, in the gas", "ligands": {"Me": "methyl", "OH2": "aqua"}, "about": "Each species is calculated as one uncharged molecule in vacuum, in its lowest form found, whatever its form in a real solid, liquid or vapour. Molecules are chosen to fill series, and some have never been made.", "series": ["Loss of OH2 from MMe3(OH2) as a neutral molecule, in the gas", "Loss of L from GaMe3L as a neutral molecule, in the gas", "Loss of OH2 from Ga(OH2)Z3 as a neutral molecule, in the gas"], "method": {"program": "The DFT code, in Gaussian basis sets, with all electrons and scalar relativity (X2C).", "structures": "Shapes, conformers and spins were searched with the learned potential OrbMol-v2. The lowest few of each spin were then relaxed in PBE0-D3(BJ), which also gave the harmonic vibrations. That used x2c-TZVPPall on C and H, and the energies' basis on other atoms.", "energies": "Single points on those structures, each with a search for lower electronic states, in x2c-TZVPPall (quadruple zeta from K on) with added diffuse functions, and with no counterpoise correction. Open shells are unrestricted, and so is a singlet where that lowers it. Each species has the spin that is lowest in ωB97M-V, which is the main method. ωB97M(2) is a double hybrid.", "CCSD(T)": "On restricted Hartree–Fock orbitals, in x2c-TZVPPall, plus MP2's change on going to x2c-QZVPPall with added diffuse functions. Hf to Hg instead have cc-pwCVTZ-PP and cc-pwCVQZ-PP, with core potentials. The valence is correlated, with any shells just under it, and the rest is frozen. It isn't extrapolated to a complete basis.", "thermal_terms": "An ideal gas at 1 bar, of rigid rotors with PBE0-D3(BJ)'s unscaled harmonic vibrations. The entropy of modes under about 100 cm⁻¹ is damped by Grimme's formula. Only one conformer counts, so entropies and free energies of floppy molecules are rough. All the methods share these terms, and the spin–orbit shift.", "charges_and_bond_orders": "Intrinsic charges and spin populations come from the DFT code's own form of intrinsic atomic orbitals, and bond orders are Wiberg–Mayer indices in similar orbitals.", "spin_orbit_coupling": "Only degenerate radicals' first-order lowering is counted, from their PBE0 orbitals, or for a free atom from the DFT code's built-in PBE atom."}, "check_against_measurements": "On 25 measured binding enthalpies of neutral ligands (mostly CO on transition metals, and amines and ethers on group 13), ωB97M-V is off by a mean of 13 kJ/mol (12%), and misses the marks that were set beforehand. Its changes between like molecules are 52% off, and 23 of the 27 clear ones have the right sign. The other methods' mean errors are PBE0-D3(BJ) 14% (a miss), r²SCAN-D4 17% (a miss), ωB97M(2) 27% (a miss), CCSD(T) 9.9% on 18. CCSD(T)'s leaves out 2 cases with a free Cu atom or opposed spins, withheld by a rule made after this check showed that such values can be far off.", "check_of_the_search": "Of 139 random reactions that were searched again, with 2.5 times the effort and other random starts, 0 of 263 species and 2 of 32 saddles came out over 4 kJ/mol lower. The largest fall in a barrier was 41 kJ/mol (13%). The reaction enthalpies moved by a mean of 0.1 kJ/mol (0.04%). That leaves out 1 whose repeat hadn't ended.", "products_less_reactants": {"enthalpy_at_298_K_kJ_per_mol": {"ωB97M-V": 38.1, "PBE0-D3(BJ)": 35.5, "r²SCAN-D4": 41.2, "ωB97M(2)": 38.2, "CCSD(T)": 37.8}, "agreement": "The 5 values agree on its sign. They span 6 kJ/mol, or 15% of ωB97M-V's.", "its_parts_kJ_per_mol": {"ωB97M-V electronic energy": 44.6, "spin–orbit shift": 0.0, "PBE0-D3(BJ) zero-point energy": -8.8, "heating to 298 K": 2.4}, "PBE0-D3(BJ)_entropy_at_298_K_J_per_mol_K": 125, "ωB97M-V_Gibbs_energy_at_1_bar_kJ_per_mol": {"298 K": 1, "500 K": -24, "700 K": -47}, "D3(BJ)_dispersion's_part_of_PBE0's_value_kJ_per_mol": 6.6}, "the_broken_bond_in_PBE0-D3(BJ)": {"ligand": "OH2", "distances_Å": {"Ga–O": 2.276}, "bond_order": 0.25, "relaxed_force_constant_N_per_m": 35, "ligand's_intrinsic_charge_e": 0.14, "ligand's_Bader_charge_e": 0.04, "electronic_energy_to_part_the_unrelaxed_fragments_kJ_per_mol": 48, "their_relaxation_afterwards_kJ_per_mol": {"the rest": -6, "the ligand": 0}}, "ceilings_on_the_rate": {"method": "A rough ceiling, as no path was searched: the equilibrium constant, times the rate at which the two products would rejoin if every collision of hard spheres 5 Å across did so, and at most kT/h. A barrier to rejoining, a change of spin or the need to line up makes the real rate lower, perhaps by powers of ten. It's the forward rate alone, in the high-pressure limit, so a small molecule at a reactor's pressure can be far slower, and a surface far faster. The rates aren't checked against measurements, and an error of 10 kJ/mol changes one 8-fold at 300 °C. The methods share their entropies, whose error can be tenfold too, and isn't in the spread.", "200 °C": {"log10_of_the_rate_per_s": {"ωB97M-V": 12.2, "PBE0-D3(BJ)": 12.5, "r²SCAN-D4": 11.9, "ωB97M(2)": 12.2, "CCSD(T)": 12.3}, "spread_across_methods_in_powers_of_ten": 0.6, "in_ωB97M-V": {"set_by": "the products' parting", "ΔH_kJ_per_mol": 36, "log10_of_the_prefactor_of_exp(−ΔH/RT)_per_s": 16.2}}, "300 °C": {"log10_of_the_rate_per_s": {"ωB97M-V": 12.9, "PBE0-D3(BJ)": 13.1, "r²SCAN-D4": 12.6, "ωB97M(2)": 12.9, "CCSD(T)": 12.9}, "spread_across_methods_in_powers_of_ten": 0.5, "at the cap that kT/h sets": ["PBE0-D3(BJ)"], "in_ωB97M-V": {"set_by": "the products' parting", "ΔH_kJ_per_mol": 35, "log10_of_the_prefactor_of_exp(−ΔH/RT)_per_s": 16.0}}, "400 °C": {"log10_of_the_rate_per_s": {"ωB97M-V": 13.1, "PBE0-D3(BJ)": 13.1, "r²SCAN-D4": 13.1, "ωB97M(2)": 13.1, "CCSD(T)": 13.1}, "spread_across_methods_in_powers_of_ten": 0.1, "at the cap that kT/h sets": ["ωB97M-V", "PBE0-D3(BJ)", "ωB97M(2)", "CCSD(T)"]}}, "species": [{"species": "GaMe3(OH2)", "name": "aquatrimethylgallium", "formula": "C3H11GaO", "spin": "singlet", "starts_relaxed": {"by the learned potential": 40, "by DFT, until clearly higher": 3}, "in_PBE0-D3(BJ)": {"bonds_to_the_centre": [{"ligand": "Me", "count": 2, "distances_Å": {"Ga–C": 1.979}, "bond_order": 0.85, "relaxed_force_constant_N_per_m": 213, "ligand's_intrinsic_charge_e": -0.35}, {"ligand": "Me", "count": 1, "distances_Å": {"Ga–C": 1.967}, "bond_order": 0.86, "relaxed_force_constant_N_per_m": 226, "ligand's_intrinsic_charge_e": -0.34}, {"ligand": "OH2", "count": 1, "distances_Å": {"Ga–O": 2.276}, "bond_order": 0.25, "relaxed_force_constant_N_per_m": 35, "ligand's_intrinsic_charge_e": 0.14}], "angles_degrees": {"C–Ga–C": [119], "C–Ga–O": [94, 99]}, "centre's_charge_e": {"intrinsic": 0.9, "Bader": 1.38}, "dipole_moment_D": 2.95, "highest_filled_level_eV": -6.96, "orbital_gap_eV": 6.16, "zero_point_energy_kJ_per_mol": 344.6, "entropy_at_298_K_J_per_mol_K": 427, "strongest_harmonic_infrared_bands_[cm⁻¹,km/mol]": [[409, 284], [763, 115], [1631, 73], [3114, 101], [3935, 95]], "atoms_Å": "Ga 0.000 0.000 0.000; C 1.684 0.021 -1.039; H 2.015 1.034 -1.280; H 1.544 -0.502 -1.990; H 2.493 -0.495 -0.515; C -0.549 -1.653 0.914; H 0.305 -2.170 1.357; H -1.277 -1.454 1.702; H -1.015 -2.341 0.203; C -1.351 1.400 -0.362; H -0.898 2.359 -0.628; H -2.017 1.554 0.491; H -1.982 1.103 -1.204; O 0.899 1.111 1.772; H 0.434 1.949 1.837; H 1.804 1.327 1.533"}}, {"species": "GaMe3", "name": "trimethylgallium (TMGa)", "formula": "C3H9Ga", "spin": "singlet", "starts_relaxed": {"by the learned potential": 16, "by DFT, until clearly higher": 1}, "in_PBE0-D3(BJ)": {"bonds_to_the_centre": [{"ligand": "Me", "count": 3, "distances_Å": {"Ga–C": 1.963}, "bond_order": 0.87, "relaxed_force_constant_N_per_m": 228, "ligand's_intrinsic_charge_e": -0.32}], "angles_degrees": {"C–Ga–C": [119, 120, 121]}, "centre's_charge_e": {"intrinsic": 0.96, "Bader": 1.32}, "dipole_moment_D": 0.02, "highest_filled_level_eV": -7.41, "orbital_gap_eV": 6.9, "zero_point_energy_kJ_per_mol": 279.1, "entropy_at_298_K_J_per_mol_K": 363, "strongest_harmonic_infrared_bands_[cm⁻¹,km/mol]": [[578, 88], [742, 48], [769, 67], [778, 57], [1222, 43]], "atoms_Å": "Ga 0.000 0.000 0.000; C -1.648 0.258 -1.034; H -2.503 -0.160 -0.495; H -1.580 -0.283 -1.982; H -1.853 1.307 -1.251; C 1.175 1.512 0.440; H 2.030 1.514 -0.244; H 1.577 1.424 1.451; H 0.670 2.474 0.342; C 0.517 -1.806 0.576; H 0.737 -1.819 1.646; H -0.250 -2.553 0.368; H 1.435 -2.108 0.063"}}, {"species": "H2O", "name": "water", "formula": "H2O", "smiles": "O", "spin": "singlet"}], "run_times": ["search over shapes, conformers and spins, with the learned potential OrbMol-v2, 3 runs (3 to 16 atoms): 13 to 135 s each on 4 vCPUs (AMD EPYC).", "PBE0-D3(BJ) relaxations and vibrations, in the DFT code (16 atoms): 142 s on 8 vCPUs (AMD EPYC).", "single points in four functionals, with PBE0's charges and bond orders, in the DFT code (16 atoms): 65 s on 8 vCPUs (AMD EPYC).", "PBE0-D3(BJ) relaxations and vibrations, in the DFT code, 2 runs (3 to 13 atoms): 7 to 44 s each on 4 vCPUs (AMD EPYC).", "single points in four functionals, with PBE0's charges and bond orders, in the DFT code, 2 runs (3 to 13 atoms): 13 to 55 s each on 4 vCPUs (AMD EPYC).", "CCSD(T) in a triple-zeta basis, and MP2 in a quadruple-zeta one, in the DFT code, 2 runs (13 to 16 atoms): 19 to 69 s each on 16 vCPUs (AMD EPYC).", "CCSD(T) in a triple-zeta basis, and MP2 in a quadruple-zeta one, in the DFT code (3 atoms): 3 s on 4 vCPUs (AMD EPYC).", "PBE0-D3(BJ) single points of the two unrelaxed fragments, in the DFT code (13 atoms): 11 s on 4 vCPUs (AMD EPYC)."]}